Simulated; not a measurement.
{"formula": "Ba3(AsO4)2", "space_group": "R-3m", "property": "surface energy and band edges", "of": {"face": "(0 0 0 1)", "termination": "Ba, with 3 O at 0.56 Å beneath it as cut"}, "method": {"name": "r²SCAN on a slab, with HSE06 for the band edges that are marked so", "program": "dft", "known_error": "In our tests on ten faces, ionisation energies were on average 0.4 eV off in HSE06 and 0.8 in r²SCAN, and up to 1.1 and 1.7 too low (MgO), and seven faces' affinities 0.3 and 0.4 eV off on average, and up to 0.9 and 1.2; the surface energy is untested."}, "notes": ["The cut breaks 20.7 Ba–O (2.84 Å) bonds per nm², for the two new faces together.", "The slab is bare and stoichiometric. A learned potential (PET-OMat) chose its cut and starting positions, from which r²SCAN relaxed it, with its middle held. A reconstruction may have been missed.", "The remaining notes are on the crystal's structure and ground state.", "The gap in r²SCAN is typically 20 to 30% too narrow, by our tests."], "values": {"surface_energy_J_per_m2": 0.51, "ionisation_energy_eV": 4.88, "electron_affinity_eV": -0.29, "ionisation_energy_hse06_eV": 5.67, "electron_affinity_hse06_eV": -0.62, "tensile_surface_stress_averaged_over_directions_N_per_m": 0.4, "outer_atoms_move_out_from_slab_middle_A": {"Ba": -0.15}}, "structure": {"cell": {"a": 5.783, "c": 21.291}, "sites": [["Ba", "3a", 0, 0, 0], ["Ba", "6c", 0, 0, 0.2061], ["As", "6c", 0, 0, 0.4071], ["O", "6c", 0, 0, 0.3279], ["O", "18h", 0.1595, 0.8405, 0.5659]], "relaxed_in": "r²SCAN", "starting_structure": "a measured one from the Crystallography Open Database", "slab": {"atoms": 39, "thickness_A": 21.3, "surface_cell": {"a": 5.78, "b": 5.78, "gamma": 120.0}}}, "ground_state": {"method": "r²SCAN", "program": "dft", "energy_above_hull_meV_per_atom": 0, "magnetic_order": "none"}, "notes_on_the_results": {"notes": ["The slab's lowest empty level lies 0.6 eV below the crystal's conduction band. It isn't counted as a state of the face, since it is bound by under 0.7 eV, if at all, and so probably spreads into the vacuum."]}, "run_times": {"this_property": ["The learned potential PET-OMat, first guess at the structure, which DFT may not use (13 atoms): 12 s on 4 vCPUs (AMD EPYC).", "The learned potential PET-OMat, screening and relaxations of candidate slabs, 3 runs (at most 128 atoms): from 2.0 min (1 face) to 7.7 min (14 faces) on 16 vCPUs, summing to 13 min.", "r²SCAN relaxation in a fixed cell (26 atoms, 9 k-points, cell with vacuum, 5 steps): 19 s on 4 vCPUs (Intel Xeon 6975P-C).", "r²SCAN relaxation in a fixed cell, 5 runs (cell with vacuum): from 15 s (39 atoms, 9 k-points, 3 steps) to 3.2 min (130 atoms, 6 k-points, 6 steps) on 16 vCPUs (AMD EPYC), summing to 8.3 min.", "r²SCAN single point, 6 runs: from 4 s (13 atoms, 4×4×4 k-mesh) to 35 s (26 atoms, 48 k-points) on 4 vCPUs, summing to 2.0 min.", "r²SCAN single point, 6 runs (cell with vacuum): from 25 s (78 atoms, 6 k-points) to 2.6 min (130 atoms, 8 k-points) on 16 vCPUs (AMD EPYC), summing to 6.5 min.", "r²SCAN single point with band energies, 3 runs (cell with vacuum): from 14 s (39 atoms, 16 k-points, bands at 12 k-points) to 7.8 min (130 atoms, 8 k-points, bands at 22 k-points) on 16 vCPUs (AMD EPYC), summing to 11 min.", "r²SCAN single point with band energies, 2 runs (13 atoms, bands at 1 k-point): 8 s (25 k-points) and 9 s (36 k-points) on 4 vCPUs (AMD EPYC).", "HSE06 single point with band energies (13 atoms, 25 k-points, bands at 1 k-point): 11 s on 16 vCPUs (AMD EPYC).", "HSE06 single point, 2 runs (cell with vacuum): 99 s (26 atoms, 9 k-points) and 30 min (78 atoms, 3 k-points) on 16 vCPUs (AMD EPYC).", "HSE06 single point (78 atoms, 4 k-points, cell with vacuum): 2.3 h on 32 vCPUs (AMD EPYC).", "Together these used 93 vCPU-hours.", "These runs were for 3 cuts of its faces together."]}}